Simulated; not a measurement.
{"formula": "C24H35I2NO5", "space_group": "P1", "property": "relaxed structure and formation energy", "method": {"name": "r²SCAN+rVV10", "program": "dft", "known_error": "On molecular and organic crystals with hydrogen in our tests, none with a Hubbard U, it put 14 formation energies 0.1 eV per atom below their measured enthalpies, and made volumes 5% too small, on average. Its competing phases and elements may have used any of our builds. Put on one zero, their energies agreed within 0.13 meV per atom in nine of ten, but about one magnetic run in fifty ended in another state."}, "notes": ["The values with spin–orbit coupling rest on a further run, with no atom moved. All the others leave it out.", "The hull is built from a list of measured and predicted phases of these elements, in the same method. Most of those were relaxed by a learned potential and then loosely by DFT, which in a few left the potential's cell as it was.", "The formation energy leaves out zero-point energy, which matters with so much hydrogen.", "The cohesive energy is relative to free atoms, and not to free molecules.", "An organic compound can lie far above the hull and still keep, since its bonds change only over high barriers.", "The groups are judged by their atoms' distances, and leave out bonds to metals.", "A label such as C1 counts that element's sites, in the structure's order.", "The formation energy is relative to graphite, H₂ molecules, O₂ molecules, N₂ molecules and solid I₂.", "Our list of phases has no other structure of this formula, so none was compared.", "In a crystal of molecules, the gap in r²SCAN+rVV10 was typically 35 to 45% narrower than by G₀W₀ in our tests.", "With spin–orbit coupling a gap in r²SCAN+rVV10 is usually too narrow, so it needn't be nearer the real one than the gap without."], "values": {"formation_energy_eV_per_atom": -0.221, "energy_above_hull_meV_per_atom": 167, "cohesive_energy_eV_per_atom": 4.53, "band_gap_eV": 3.7, "gap_is_direct": true, "least_direct_gap_eV": 3.7, "density_g_per_cm3": 1.69, "volume_Å3_per_atom": 9.87, "magnetic_order": "none", "formation_energy_with_spin_orbit_eV_per_atom": -0.22, "band_gap_with_spin_orbit_eV": 3.47, "least_direct_gap_with_spin_orbit_eV": 3.47, "covalent_groups_of_non_metals_per_formula_unit": {"C24H35INO5": 1}, "dimensions_of_bonding": 0, "is_polar": true, "nearest_neighbours_Å": {"H–O": 0.98, "C–H": 1.08, "C–O": 1.21, "C–C": 1.39, "C–N": 1.52, "C–I": 2.18, "H–I": 2.53}, "neighbours": {"C1": "1 H at 1.09 Å, 2 C at 1.52 and 1.54 Å (C–C–C 107°) and 1 I at 2.18 Å", "C2, C17 and C23": "1 H at 1.08 to 1.09 Å, 2 C at 1.51 to 1.54 Å and 1 N at 1.53 to 1.56 Å", "C3, C4 and C20": "1 H at 1.09 to 1.10 Å, 1 O at 1.40 to 1.42 Å and 2 C at 1.52 to 1.54 Å", "C5, C10, C14, C15, C16 and C22": "3 H at 1.09 Å and 1 C at 1.51 to 1.52 Å", "C6": "2 O at 1.43 and 1.45 Å and 2 C at 1.51 Å", "C7, C8, C9, C11 and C12": "1 H at 1.08 to 1.09 Å and 2 C at 1.39 to 1.40 Å (C–C–C 120 to 121°)", "C13": "3 C (1 at 1.39, 1 at 1.40 and 1 at 1.51 Å)", "C18": "1 O at 1.49 Å and 3 C at 1.52 Å", "C19": "2 O at 1.21 and 1.33 Å (127° apart) and 1 C at 1.54 Å", "C21": "2 H at 1.09 Å (108° apart), 1 N at 1.52 Å and 1 C at 1.52 Å (N–C–C 105°)", "C24": "2 H at 1.09 Å (108° apart) and 2 C at 1.52 and 1.54 Å (C–C–C 105°)", "H1, H2, H3, H4, H5, H6, H7, H8, H9, H10, H11, H12, H13, H14, H15, H16, H17, H18, H19, H20, H21, H22, H23, H24, H25, H26, H27, H28, H30, H31, H32, H33, H34 and H35": "1 C at 1.08 to 1.10 Å", "H29": "1 O at 0.98 Å, facing 1 I at 2.53 Å (O–H···I 152°)", "O1 and O2": "2 C at 1.41 to 1.45 Å (107 to 109° apart)", "O3": "2 C at 1.33 and 1.49 Å (121° apart)", "O4": "1 C at 1.21 Å", "O5": "1 H at 0.98 Å and 1 C at 1.40 Å", "N": "4 C (1 at 1.52, 2 at 1.53 and 1 at 1.56 Å)", "I1": "1 C at 2.18 Å", "I2": "1 H at 2.53 Å"}, "lowest_mixture_of_other_formulas": [{"formula": "CH4", "space_group": "I-43m", "share_of_atoms": 0.373, "formation_energy_eV_per_atom": -0.258, "structure_is_from": "the Materials Project"}, {"formula": "C", "share_of_atoms": 0.284}, {"formula": "(H3O)I·3H2O", "space_group": "P2_1", "share_of_atoms": 0.209, "formation_energy_eV_per_atom": -0.954, "structure_is_by_analogy": true}, {"formula": "NH4I", "space_group": "P4/nmm", "share_of_atoms": 0.09, "formation_energy_eV_per_atom": -0.499, "structure_is_from": "the Materials Project"}, {"formula": "H2O", "space_group": "R-3", "share_of_atoms": 0.045, "formation_energy_eV_per_atom": -1.067, "structure_is_from": "the Materials Project"}], "energy_above_that_mixture_meV_per_atom": 167}, "structure": {"cell": {"a": 8.249, "b": 8.7, "c": 9.551, "alpha": 97.54, "beta": 101.22, "gamma": 95.69}, "sites": [["C", "1a", 0, 0, 0], ["C", "1a", 0.0017, 0.9401, 0.1429], ["C", "1a", 0.0762, 0.7521, 0.2994], ["C", "1a", 0.1519, 0.865, 0.2133], ["C", "1a", 0.1921, 0.117, 0.5263], ["C", "1a", 0.2298, 0.9615, 0.4585], ["C", "1a", 0.264, 0.5198, 0.9252], ["C", "1a", 0.3264, 0.6145, 0.8367], ["C", "1a", 0.3404, 0.536, 0.0707], ["C", "1a", 0.3735, 0.9003, 0.5495], ["C", "1a", 0.4656, 0.7245, 0.8936], ["C", "1a", 0.4779, 0.6474, 0.1277], ["C", "1a", 0.5432, 0.7417, 0.039], ["C", "1a", 0.6044, 0.5471, 0.5749], ["C", "1a", 0.6455, 0.2752, 0.4837], ["C", "1a", 0.673, 0.9667, 0.236], ["C", "1a", 0.6875, 0.8689, 0.0966], ["C", "1a", 0.7248, 0.4441, 0.5219], ["C", "1a", 0.8461, 0.4413, 0.3063], ["C", "1a", 0.8505, 0.5257, 0.1748], ["C", "1a", 0.876, 0.7296, 0.9592], ["C", "1a", 0.8895, 0.465, 0.6303], ["C", "1a", 0.8944, 0.7013, 0.225], ["C", "1a", 0.912, 0.8654, 0.8801], ["H", "1a", 0.0928, 0.1592, 0.4541], ["H", "1a", 0.1454, 0.6525, 0.3157], ["H", "1a", 0.1552, 0.1046, 0.6283], ["H", "1a", 0.157, 0.4322, 0.8817], ["H", "1a", 0.2161, 0.8105, 0.134], ["H", "1a", 0.2673, 0.6031, 0.7233], ["H", "1a", 0.3036, 0.2024, 0.5495], ["H", "1a", 0.2907, 0.4618, 0.1391], ["H", "1a", 0.3491, 0.8957, 0.6571], ["H", "1a", 0.3885, 0.7837, 0.4997], ["H", "1a", 0.4889, 0.978, 0.5605], ["H", "1a", 0.5133, 0.8007, 0.8256], ["H", "1a", 0.4877, 0.5328, 0.4947], ["H", "1a", 0.5341, 0.66, 0.2418], ["H", "1a", 0.5421, 0.2598, 0.3902], ["H", "1a", 0.55, 0.0057, 0.2172], ["H", "1a", 0.5768, 0.5124, 0.6744], ["H", "1a", 0.5981, 0.2439, 0.5766], ["H", "1a", 0.6574, 0.6702, 0.5958], ["H", "1a", 0.6809, 0.9029, 0.3276], ["H", "1a", 0.689, 0.9471, 0.0161], ["H", "1a", 0.7358, 0.1974, 0.4621], ["H", "1a", 0.7233, 0.5006, 0.1087], ["H", "1a", 0.7642, 0.0708, 0.265], ["H", "1a", 0.7644, 0.6484, 0.9094], ["H", "1a", 0.799, 0.9018, 0.8201], ["H", "1a", 0.8189, 0.7351, 0.3022], ["H", "1a", 0.8654, 0.4296, 0.7308], ["H", "1a", 0.9011, 0.3769, 0.0291], ["H", "1a", 0.9321, 0.1009, 0.9952], ["H", "1a", 0.945, 0.5873, 0.6516], ["H", "1a", 0.977, 0.3924, 0.5918], ["H", "1a", 0.9811, 0.6632, 0.9771], ["H", "1a", 0.9766, 0.0291, 0.2242], ["H", "1a", 0.9891, 0.8327, 0.8032], ["O", "1a", 0.0818, 0.8517, 0.4314], ["O", "1a", 0.2673, 0.972, 0.3175], ["O", "1a", 0.7525, 0.5075, 0.3896], ["O", "1a", 0.9163, 0.3279, 0.3246], ["O", "1a", 0.9645, 0.4661, 0.0981], ["N", "1a", 0.8586, 0.805, 0.1073], ["I", "1a", 0.246, 0.092, 0.9732], ["I", "1a", 0.6296, 0.2253, 0.8856]], "relaxed_in": "r²SCAN+rVV10", "before_relaxation": {"source": "a measured one from the Crystallography Open Database", "space_group": "P1", "cell": {"a": 8.343, "b": 8.761, "c": 9.763, "alpha": 97, "beta": 101.4, "gamma": 96.52}, "sites": [["C", "1a", 0, 0, 0], ["C", "1a", 0.0008, 0.9411, 0.1412], ["C", "1a", 0.0722, 0.7524, 0.2951], ["C", "1a", 0.148, 0.867, 0.2125], ["C", "1a", 0.1914, 0.1108, 0.5252], ["C", "1a", 0.2271, 0.9584, 0.4538], ["C", "1a", 0.2659, 0.5232, 0.9222], ["C", "1a", 0.3296, 0.6177, 0.8371], ["C", "1a", 0.3397, 0.5367, 0.0635], ["C", "1a", 0.3701, 0.8964, 0.5383], ["C", "1a", 0.4664, 0.7284, 0.8943], ["C", "1a", 0.4764, 0.6472, 0.1213], ["C", "1a", 0.5443, 0.7428, 0.0358], ["C", "1a", 0.6071, 0.5507, 0.5669], ["C", "1a", 0.6467, 0.2786, 0.4828], ["C", "1a", 0.673, 0.9637, 0.233], ["C", "1a", 0.6884, 0.8696, 0.0953], ["C", "1a", 0.7242, 0.4471, 0.5154], ["C", "1a", 0.8434, 0.4434, 0.3038], ["C", "1a", 0.847, 0.5273, 0.175], ["C", "1a", 0.8739, 0.7301, 0.962], ["C", "1a", 0.8879, 0.4721, 0.6202], ["C", "1a", 0.8906, 0.702, 0.2226], ["C", "1a", 0.9122, 0.8644, 0.8835], ["H", "1a", 0.1081, 0.1483, 0.459], ["H", "1a", 0.1356, 0.665, 0.3058], ["H", "1a", 0.1532, 0.0926, 0.6101], ["H", "1a", 0.1713, 0.4531, 0.8841], ["H", "1a", 0.216, 0.8228, 0.1493], ["H", "1a", 0.2824, 0.6066, 0.7407], ["H", "1a", 0.2922, 0.1842, 0.5488], ["H", "1a", 0.2991, 0.4672, 0.1183], ["H", "1a", 0.3461, 0.8841, 0.6285], ["H", "1a", 0.384, 0.7977, 0.4885], ["H", "1a", 0.4695, 0.9689, 0.5507], ["H", "1a", 0.5052, 0.795, 0.836], ["H", "1a", 0.5079, 0.539, 0.497], ["H", "1a", 0.5234, 0.6599, 0.2186], ["H", "1a", 0.5444, 0.2656, 0.4164], ["H", "1a", 0.5732, 0.0089, 0.2164], ["H", "1a", 0.5827, 0.5213, 0.6519], ["H", "1a", 0.6302, 0.2386, 0.5658], ["H", "1a", 0.6572, 0.6561, 0.5841], ["H", "1a", 0.6684, 0.8936, 0.3007], ["H", "1a", 0.6866, 0.9421, 0.0263], ["H", "1a", 0.7229, 0.2244, 0.4429], ["H", "1a", 0.7349, 0.5057, 0.1124], ["H", "1a", 0.7677, 0.0417, 0.2647], ["H", "1a", 0.7722, 0.6627, 0.9148], ["H", "1a", 0.8136, 0.8925, 0.827], ["H", "1a", 0.8217, 0.7331, 0.2905], ["H", "1a", 0.8734, 0.4433, 0.7099], ["H", "1a", 0.9024, 0.3952, 0.0447], ["H", "1a", 0.934, 0.0856, 0.9958], ["H", "1a", 0.9381, 0.5786, 0.6321], ["H", "1a", 0.9594, 0.4066, 0.5823], ["H", "1a", 0.9667, 0.6719, 0.9737], ["H", "1a", 0.9781, 0.0235, 0.2102], ["H", "1a", 0.9884, 0.837, 0.8232], ["O", "1a", 0.0799, 0.8484, 0.4262], ["O", "1a", 0.2607, 0.9763, 0.3158], ["O", "1a", 0.7483, 0.5074, 0.3839], ["O", "1a", 0.9145, 0.3351, 0.3251], ["O", "1a", 0.9609, 0.4694, 0.1003], ["N", "1a", 0.8568, 0.8061, 0.1065], ["I", "1a", 0.243, 0.0899, 0.9738], ["I", "1a", 0.6347, 0.2239, 0.884]]}}, "measured": ["Measured at 150 K: a = 8.343 Å, b = 8.761 Å, c = 9.763 Å, α = 97.00°, β = 101.40° and γ = 96.52° (Brock et al., Organic letters, 2011; COD 1501963). The relaxed volume is 3.8% smaller. In the measured cell, the relaxed fractional coordinates put every atom but H within 0.10 Å of its measured place, and every H within 0.32 Å. A measured place of H is often rough, above all where it was found with X-rays, which hardly see H and put it too near the atom that it is bonded to."], "notes_on_the_results": {"notes": ["DFT reaches this structure both by itself and after a learned potential has taken the relaxation's first steps. No distortion of lower symmetry was looked for, except any that an order of spins or orbitals brings, so the crystal may be unstable against one.", "The strongest bonds, judged by their lengths, form separate C₂₄H₃₅O₅NI groups and single I atoms, and the shortest contact between those is H–H at 2.12 Å. That joins two of one kind of part, and not parts of different kinds. Between atoms other than H it is C–O at 3.17 Å.", "No moments survive from a start with parallel spins.", "The band gap is direct, at the zone-boundary point k = (0, 0.5, 0). The conduction bands are as low at the zone-boundary point k = (0, 0.5, −0.5), to within 0.01 eV. Here k is in the reciprocal axes of the conventional cell."]}, "run_times": {"relaxation_and_ground_state": ["The learned potential PET-MAD, first guess at the structure, which DFT may not use (67 atoms): 70 s on 4 vCPUs (Intel Xeon).", "r²SCAN+rVV10 single point, 3 runs (67 atoms): from 11 s (12 k-points) to 29 s (18 k-points, spin-polarised) on 16 vCPUs, summing to 63 s.", "r²SCAN+rVV10 relaxation, 3 runs (67 atoms): from 37 s (12 k-points, 11 steps) to 1.8 min (72 k-points, 2 steps) on 16 vCPUs, summing to 3.5 min.", "r²SCAN+rVV10 single point with band energies, 2 runs (67 atoms, 18 k-points): 18 s (bands at 22 k-points) and 48 s (bands at 78 k-points) on 16 vCPUs (AMD EPYC).", "r²SCAN+rVV10+SOC single point with band energies, 2 runs (67 atoms, 12 k-points): 35 s (bands at 14 k-points) and 47 s (with a search for the band edges over many further k-points) on 16 vCPUs (AMD EPYC).", "Together these used 2.0 vCPU-hours."]}}